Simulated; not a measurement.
{"formula": "SrCa(CO3)2", "space_group": "Pmc2_1", "property": "lattice thermal conductivity", "of": {"temperature_K": 300}, "method": {"name": "the phonons' Boltzmann equation with three-phonon, four-phonon and isotope scattering, and wave-like tunnelling between branches, on forces from r²SCAN", "program": "The DFT code, and phono3py 4.13, with our own scripts for the force constants, the four-phonon rates and the isotopes' scattering", "known_error": "In our test of r²SCAN near 300 K on 44 crystals that are bonded in three dimensions, it lay typically 13% above single crystals' measured values and 50% above polycrystals', and one in ten was off by a factor of 2. Our first tests had four-phonon rates from the quartic constants alone. With this record's method, on r²SCAN's or r²SCAN+rVV10's forces from the DFT code, 68 crystals' conductivities near 300 K lay a median of 12% above their measured values, and missed them by a factor of 1.3 on average. Most of those have no molecular ion."}, "notes": ["The crystal is taken as perfectly ordered, and any mixing of its elements on one kind of site, as in a solid solution, would usually lower the conductivity, and greatly if their masses differ widely.", "The conductivity is a mean over directions, for the perfect lattice as it is at 0 K, whether or not that survives to this temperature.", "The force constants were fitted to the forces in 70 randomly displaced supercells, with Born charges found by perturbation theory with r²SCAN.", "The strongest bonds set the cubic forces' share, which says little of a loosely held atom.", "The carriers' medians are weighted by the heat that each mode carries, and that of the free path needn't be the product of the other two. These medians follow whichever modes still carry the heat, so more scattering can raise them.", "Branches are counted from the lowest at each wavevector.", "The phonons' mesh has 315 wavevectors, and a listed mode's share of the heat is that of all its equivalent wavevectors together. The modes nearest Γ also stand for the longer waves that the mesh misses, so their shares, and those of the lowest frequencies, depend on the mesh.", "Tunnelling between branches is in the conductivity, and is left out of the shares of the heat and of the medians.", "The grains' walls are taken to scatter every phonon. The values by axis within one grain have the bulk crystal's tunnelling.", "An element's sites are numbered in the order in which the structure lists them.", "Wavevectors q are in the reciprocal axes of the conventional cell.", "The remaining notes are on the crystal's structure and ground state.", "The gap in r²SCAN is typically 20 to 30% too narrow, by our tests."], "values": {"conductivity_W_per_m_K": 1.8, "conductivity_by_axis_W_per_m_K": {"a": 1.5, "b": 1.8, "c": 2.0}, "isotopically_pure_conductivity_W_per_m_K": 1.8, "conductivity_in_100_nm_grains_W_per_m_K": 1.6, "conductivity_by_axis_within_one_100_nm_grain_W_per_m_K": {"a": 1.4, "b": 1.6, "c": 1.7}, "frequency_below_which_heat_is_carried_in_100_nm_grains_cm-1": {"50%": 69, "90%": 209}, "percent_of_heat_by_the_lowest_three_branches_in_100_nm_grains": 63, "lattice_thermal_diffusivity_mm2_per_s": 0.81, "isochoric_heat_capacity_MJ_per_m3_K": 2.18, "heat_carriers": {"median_free_path_nm": null, "median_speed_km_per_s": 2.6, "median_lifetime_ps": null, "percent_of_heat_capacity_that_carries_half_the_heat": null}, "frequency_below_which_heat_is_carried_cm-1": {"50%": 66, "90%": 200}, "percent_of_heat_by_frequency_cm-1": {"0 to 50": 30, "50 to 100": 44, "100 to 150": 11, "150 to 200": 6, "200 to 250": 5, "250 to 300": 3, "over 300": 3}, "percent_of_heat_by_branch": {"1": 20, "2": 25, "3": 23, "4": 5, "5": 3, "6": 2, "7 to 60": 23}, "modes_that_carry_the_most_heat": [{"branch": 3, "at": "q = (0, 0, 1/5)", "equivalent_wavevectors": 2, "frequency_cm-1": 51, "speed_km_per_s": 5.3, "lifetime_ps": null, "percent_of_heat": null}, {"branch": 3, "at": "q = (0, 1/7, 1/5)", "equivalent_wavevectors": 4, "frequency_cm-1": 67, "speed_km_per_s": 5.3, "lifetime_ps": null, "percent_of_heat": null}, {"branch": 3, "at": "q = (0, 1/7, 0)", "equivalent_wavevectors": 2, "frequency_cm-1": 49, "speed_km_per_s": 6.3, "lifetime_ps": null, "percent_of_heat": null}, {"branch": 3, "at": "q = (1/9, 1/7, 1/5)", "equivalent_wavevectors": 8, "frequency_cm-1": 74, "speed_km_per_s": 4.4, "lifetime_ps": null, "percent_of_heat": null}, {"branch": 3, "at": "q = (1/9, 0, 1/5)", "equivalent_wavevectors": 4, "frequency_cm-1": 66, "speed_km_per_s": 5.0, "lifetime_ps": null, "percent_of_heat": null}, {"branch": 2, "at": "q = (0, 1/7, 0)", "equivalent_wavevectors": 2, "frequency_cm-1": 21, "speed_km_per_s": 2.8, "lifetime_ps": null, "percent_of_heat": null}, {"branch": 2, "at": "q = (1/9, 1/7, 1/5)", "equivalent_wavevectors": 8, "frequency_cm-1": 49, "speed_km_per_s": 3.6, "lifetime_ps": null, "percent_of_heat": null}, {"branch": 2, "at": "q = (0, 1/7, 1/5)", "equivalent_wavevectors": 4, "frequency_cm-1": 39, "speed_km_per_s": 3.1, "lifetime_ps": null, "percent_of_heat": null}], "heat_capacity_weighted_anharmonic_linewidth_percent_of_frequency": 3.3, "cubic_forces_at_classical_thermal_displacements_percent_of_harmonic": 13, "four_phonon_percent_of_heat_carrying_phonons_scattering": 10, "tunnelling_percent_of_conductivity": 21}, "structure": {"cell": {"a": 5.246, "b": 6.393, "c": 7.343}, "sites": [["Sr", "2a", 0, 0.1115, 0], ["Ca", "2b", 0.5, 0.4823, 0.2947], ["C", "2a", 0, 0.4139, 0.5835], ["C", "2b", 0.5, 0.0383, 0.3222], ["O", "2a", 0, 0.2436, 0.6702], ["O", "2b", 0.5, 0.1504, 0.881], ["O", "4c", 0.211, 0.4923, 0.041], ["O", "4c", 0.2884, 0.1372, 0.2967]], "relaxed_in": "r²SCAN", "starting_structure": "a calculated one from the Materials Project"}, "ground_state": {"method": "r²SCAN", "program": "dft", "energy_above_hull_meV_per_atom": 3, "magnetic_order": "none"}, "notes_on_the_results": {"notes": ["The isotopes' scattering is by Tamura's formula, with each atom's density of modes from our own sum over 16,666 wavevectors, in place of phono3py's widths.", "The four-phonon rates are our own sum of the golden rule. Beside the quartic constants, their amplitude has the cubic ones in second order, which cancel much of the quartic term where stiff bonds swing.", "Resonances, which the three-phonon rates already count, are subtracted from the four-phonon ones, and a rate that then falls below zero is set to zero.", "In a piezoelectric crystal single modes' lifetimes are sensitive to the dynamical quadrupoles, which are left out. So the listed modes have no lifetimes or shares of the heat, and only the speed is given for the carriers.", "The conductivity would be 10% higher without four-phonon scattering, and 1% lower in the relaxation-time approximation.", "Our own correction for the longest sound waves, which phono3py's mesh samples poorly, gives 12% of the conductivity.", "Tunnelling isn't calculated again for the mean values without four-phonon scattering, with one isotope of each element and in grains, but is held at 0.38 W/(m K).", "By the fitted force constants, the lowest optical mode at Γ is 90 cm⁻¹, with 82% of its kinetic energy on O (48% on O1 and 28% on O3) and 14% on Ca; and the lowest mode of the waves that double the cell, at q = (1/2, 0, 0), is 55 cm⁻¹, with 56% of its kinetic energy on O (22% on O1 and 15% on O3) and 30% on Ca.", "A separate calculation of its harmonic spectrum, by frozen waves, found no imaginary mode at its own wavevectors."]}, "run_times": {"this_property": ["Drawing of randomly displaced supercells: 2 s on 4 vCPUs (Intel Xeon).", "r²SCAN single point, 72 runs: from 7 s (60 atoms, 6 k-points) to 24 s (100 atoms, 2×2×2 k-mesh) on 16 vCPUs, summing to 15 min.", "r²SCAN single point, 2 runs (60 atoms, 4 k-points): 19 to 23 s each on 4 vCPUs (AMD EPYC).", "r²SCAN DFPT permittivity and Born charges with their ground state (20 atoms, 54 k-points, further k-points of its own for the field's response): 14 s on 16 vCPUs (AMD EPYC).", "phono3py and our own script, phonon Boltzmann transport with three-phonon scattering and randomly sampled four-phonon processes, after a fit of force constants to given forces (20 atoms, 315 three-phonon q-points): 15 min on 16 vCPUs (AMD EPYC).", "Together these used 8.3 vCPU-hours."]}}